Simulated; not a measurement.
{"step": "CH3N(CH2)CH3* → CH3N(CH2)CH2* + H*", "face": "Mo(110)", "about": "Part of a network of reactions for the thermal atomic layer deposition of Mo on itself. The slab was cut from the crystal at rev-vdW-DF2's lattice (a = 3.149 Å), and is 6.7 Å thick, with its lowest 50% of atoms held. In rev-vdW-DF2's tests of this slab with Cl, CO and an adatom, a finer k-mesh than the energies' moved an energy of adsorption by up to 0.03 eV (1.5%), a wider cell (where the site was the same) by 0.02 eV (0.8%), and more held layers by 0.02 eV (0.9%), where the percentages are of those energies' mean size. ", "method": "Plane-wave PAW DFT in our DFT code. rev-vdW-DF2 made the structures and vibrations, from starts that learned potentials proposed, and r²SCAN+rVV10, optB88-vdW and RPBE are single points on those structures. optB88-vdW is close kin to rev-vdW-DF2, so their agreement shows little, and RPBE has no dispersion, so it binds large fragments too weakly. A star marks what is adsorbed. Each fragment is alone in its cell on a clean face, where a film that grows is crowded and rough. Energies are electronic, with no zero-point energy unless they say so. The slab is Mo64, with its lowest 32 atoms held, in a cell of 1.12 nm² by 25 Å, with a dipole correction. Its k-mesh is 2×2 shifted for structures and 3×3 for energies, which are extrapolated from a Gaussian smearing of 0.2 eV. Each energy had a search for lower electronic states. rev-vdW-DF2's also tested for a magnet, and the other methods have spin only where it found one. Wavenumbers are with the slab held still, so by the reduced mass the stretch of a bond to one of its atoms is too low, by up to about half where that atom is much the lighter. Reactants and products are each at their lowest found, and apart, from runs that aren't among those timed here. Atoms count as bonded within 1.22 times the sum of their covalent radii plus 0.1 Å, and hollows of different stacking aren't told apart.", "search": "The learned potential PET-MAD began 18 scans and 40 guesses with the bonds half made, and refined the lowest, which it also tried at 24 other places. Another learned potential climbed from 32 copies of the lowest tops. DFT tried 3 of the lowest paths, and a lower one may exist. Moves between sites and conformers are taken to be faster than the step. One calculator jumped between all these structures, which is the likely cause of any warning on its trajectory's energy.", "known_errors": ["Against 15 barriers of small molecules on Ru, Rh, Ir and NiAl, derived from measurements (three are those of functionals that match molecular beams, one of them RPBE), the mean absolute error was 0.41 eV (46% of the mean size) in rev-vdW-DF2, 0.50 (55%) in r²SCAN+rVV10, 0.35 (39%) in optB88-vdW and 0.16 (18%) in RPBE. On average rev-vdW-DF2 put the 7 from the gas 0.56 eV (77%) too low, the 5 splittings on the surface 0.29 eV (31%) too low and the 3 recombinations 0.28 eV (22%) too high. In rev-vdW-DF2, 29 differences between them of over 0.2 eV (0.87 on average) were 58% off, and 86% had the right sign. So rev-vdW-DF2 missed our pass mark (0.2 eV and 25%, with differences under 50% off and 85% right in sign). RPBE met it. Trends between faces are barely tested. No measured case had a halogen, a precursor or a large ligand, or was on Mo or a silicide.", "A random 162 steps were searched again on PET-MAD alone, about three times as hard and from another seed. In rev-vdW-DF2 its top was over 0.1 eV lower (about 14% of a typical barrier) in 24, and that much higher in 11. Only 10 of the lower ones were converged saddles that lead to the products, and those were at most 0.5 eV lower.", "As a test of the program alone, VASP made r²SCAN+rVV10 single points on the same structures for 1099 steps of smaller fragments without spin. Its barriers differed from our DFT code's by a mean 0.004 eV (0.6% of their mean size), and by at most 0.03."], "outcome": "The top is a saddle that was converged on DFT's forces, with a negative curvature along its mode. DFT relaxations from its two sides gave the structures before and after it. Those could stop at 0.05 eV/Å, so either may be a shelf and no true minimum.", "top_above_the_reactants_eV": {"rev-vdW-DF2": 0.63, "r²SCAN+rVV10": 0.65, "optB88-vdW": 0.72, "RPBE": 0.73, "range": "0.10 eV, 15% of their mean size (0.09 eV without RPBE)"}, "reaction_energy_eV": {"rev-vdW-DF2": -0.5, "r²SCAN+rVV10": -0.59, "optB88-vdW": -0.4, "RPBE": -0.33, "range": "0.26 eV, 57% of their mean size (0.19 eV without RPBE)", "signs": "agree"}, "rates": {"about": "By transition-state theory, at kT/h over the highest in free energy of the top and the two sides, with no tunnelling, diffusion or count of equivalent paths. Where two fragments meet, a constant is per site, and is to be multiplied by both coverages. The adsorbate's atoms vibrate harmonically on a rigid slab, with imaginary modes and those under 50 cm⁻¹ raised to that, which understates the entropy of what is loosely bound.", "°C": [200, 300, 400], "forward": {"rev-vdW-DF2_zero_point_change_to_the_top_eV": -0.16, "rev-vdW-DF2_prefactor_over_the_top_at_300_°C_per_s": "3.0e+12", "log10_rate_constant_per_s": {"rev-vdW-DF2": [7.5, 8.4, 9.1], "r²SCAN+rVV10": [7.3, 8.2, 8.9], "optB88-vdW": [6.5, 7.6, 8.4], "RPBE": [6.4, 7.5, 8.3], "range": [1.1, 0.9, 0.8], "range_without_RPBE": [1.0, 0.8, 0.7]}}, "backward": {"rev-vdW-DF2_zero_point_change_to_the_top_eV": 0.0, "rev-vdW-DF2_prefactor_over_the_top_at_300_°C_per_s": "6.7e+12", "log10_rate_constant_per_s": {"rev-vdW-DF2": [0.7, 2.9, 4.4], "r²SCAN+rVV10": [-0.5, 1.9, 3.5], "optB88-vdW": [0.8, 3.0, 4.5], "RPBE": [1.4, 3.4, 4.8], "range": [1.9, 1.5, 1.3], "range_without_RPBE": [1.3, 1.1, 1.0]}}}, "in_rev-vdW-DF2": {"apart": {"CH3N(CH2)CH3*": "C to 3 Mo; N to 1 Mo", "CH3N(CH2)CH2*": "C to 3 Mo; N to 1 Mo; C to 2 Mo", "H*": "H to 3 Mo"}, "along_the_path": {"before": {"eV_against_the_top_on_the_structures_mesh": -0.61, "parting_C9–H12_Å": 1.1, "bonded": "C to 3 Mo; N to 1 Mo"}, "top": {"eV_against_the_top_on_the_structures_mesh": 0.0, "parting_C9–H12_Å": 1.45, "bonded": "C to 3 Mo; H to 1 Mo (×2); N to 1 Mo; C to 1 Mo"}, "after": {"eV_against_the_top_on_the_structures_mesh": -0.91, "parting_C9–H12_Å": 2.5, "bonded": "C to 2 Mo; N to 1 Mo; C to 1 Mo; H to 3 Mo"}}, "at_the_top": {"bonds_to_the_slab_Å": {"C1–Mo(s)": [2.36, 2.39, 2.49], "H2–Mo(s)": [2.15], "N4–Mo(s)": [2.21], "C9–Mo(s)": [2.43], "H12–Mo(s)": [1.83]}, "own_bonds_Å": {"C1–N4": 1.49, "N4–C5": 1.48, "N4–C9": 1.47}, "bader_charge_e": -0.72, "bader_charges_e": {"C1": -0.18, "N4": -0.99, "C5": 0.3, "C9": 0.1}, "work_function_eV": {"clean": 4.84, "with_it": 3.92}, "d_band_centre_of_the_bonded_atoms_when_clean_eV": -0.21, "largest_move_of_a_slab_atom_Å": 0.12, "wavenumbers_cm-1": "1079i 116 121 180 215 260 314 330 426 464 485 518 582 705 762 933 1005 1072 1106 1107 1160 1198 1231 1304 1382 1405 1428 1436 1690 2547 2854 2910 2931 2989 3002 3032", "structure_Å": "C1 0.00 0.00 1.78; H2 -0.95 -0.54 2.11; H3 0.80 -0.48 2.38; N4 -0.11 1.43 2.20; C5 0.79 1.81 3.30; H6 0.80 2.90 3.39; H7 0.45 1.35 4.25; H8 1.81 1.47 3.07; C9 -1.50 1.89 2.37; H10 -2.17 1.08 2.71; H11 -1.50 2.67 3.14; H12 -1.99 2.94 1.51; Mo(s) -1.40 -0.80 0.02; Mo(s) 1.36 -0.80 0.03; Mo(s) 0.47 1.76 0.09; Mo(s) -2.32 1.85 0.08"}}, "run_times": ["a search for a fragment's poses with the learned potential PET-MAD (76 atoms): 298 s on 16 vCPUs (AMD EPYC).", "a search for a step's saddles with the learned potential PET-MAD (76 atoms): 581 s on 16 vCPUs (AMD EPYC).", "rev-vdW-DF2 search for a saddle and its ends in our DFT code, with the learned potential PET-MAD choosing the steps (76 atoms): 3,160 s on 16 vCPUs (Intel Xeon).", "rev-vdW-DF2 relaxation of a slab in our DFT code (64 atoms): 29 s on 16 vCPUs (AMD EPYC).", "rev-vdW-DF2 single point on a slab in our DFT code, with a search for lower electronic states, 3 runs (64 to 76 atoms): 20 to 565 s each on 16 vCPUs (AMD EPYC, Intel Xeon).", "r²SCAN+rVV10 single point on a slab in our DFT code, with a search for lower electronic states, 2 runs (64 to 76 atoms): 166 to 175 s each on 16 vCPUs (AMD EPYC).", "optB88-vdW single point on a slab in our DFT code, with a search for lower electronic states, 2 runs (64 to 76 atoms): 41 to 55 s each on 16 vCPUs (AMD EPYC).", "RPBE single point on a slab in our DFT code, with a search for lower electronic states, 2 runs (64 to 76 atoms): 40 to 45 s each on 16 vCPUs (AMD EPYC).", "searches for saddles and their ends with a learned potential, and not DFT (76 atoms): 14 s on one shared H100.", "rev-vdW-DF2 force constants of an adsorbate by finite differences in our DFT code, 2 runs (76 atoms): 506 to 1,677 s each on 16 vCPUs (AMD EPYC, Intel Xeon)."]}